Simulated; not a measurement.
{"formula": "Fe6CoIr5", "space_group": "Immm", "property": "a calculation that gave no result", "of": {"calculation": "magnetocrystalline anisotropy", "settings": {"functional": "r2SCAN", "self-consistent": false}}, "method": {"name": "magnetocrystalline anisotropy, for the crystal as relaxed in r²SCAN", "program": "dft"}, "notes": ["The remaining notes are on the crystal's structure and ground state.", "r²SCAN puts the magnetic metals Cr, Fe and Co too low in energy beside many of their compounds, so one that has been made can seem unstable, most of all where that element is among its competing phases.", "The magnetic orders were compared without spin–orbit coupling, which is strong on Ir, and can change which is lowest.", "r²SCAN can give a metal moments that are too large, or that the real one lacks, and can choose the wrong order."], "caution": "The crystal's structure or ground state is in some doubt; see the notes after the results.", "structure": {"cell": {"a": 4.226, "b": 5.966, "c": 12.659}, "sites": [["Fe", "4g", 0, 0.2415, 0], ["Fe", "8l", 0, 0.2546, 0.3363], ["Co", "2b", 0, 0.5, 0.5], ["Ir", "2c", 0.5, 0.5, 0], ["Ir", "4i", 0, 0, 0.1673], ["Ir", "4j", 0.5, 0, 0.3346]], "relaxed_in": "r²SCAN", "starting_structure": "a calculated one from the Alexandria database"}, "ground_state": {"method": "r²SCAN", "program": "dft", "energy_above_hull_meV_per_atom": 48, "magnetic_order": "ferromagnetic"}, "notes_on_the_results": {"notes": ["The anisotropy is not settled, since the spins' response to spin–orbit coupling comes out unstable. An unstable response may be the method's fault, or the calculated collinear order may be no minimum.", "The remaining notes are on the crystal's structure and ground state.", "The crystal's relaxation moved far from the starting structure.", "A non-collinear magnetic order, of which none was calculated, is likely to be lower."]}, "run_times": {"this_calculation": ["r²SCAN single point with force-theorem magnetic anisotropy, stopped by an error, 3 runs (12 atoms, 243 k-points, spin-polarised): 70 s to 2.5 min each on 16 vCPUs (Intel Xeon), summing to 5.0 min."]}}